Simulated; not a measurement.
{"formula": "In3AsTeSe2", "space_group": "Cm", "property": "second-order optical susceptibility", "method": {"name": "r²SCAN perturbation theory to third order, for the electrons at low frequency with the ions held, on the structure from r²SCAN+rVV10", "program": "Our DFT code, with our own scripts for the figures over directions", "known_error": "In our tests on CdTe, ZnGeP₂, GaAs and ZnO, whose gaps in r²SCAN are under 1.5 eV, the largest entries were 1.2, 1.2, 1.35 and 3.2 times those measured with infrared light (ZnO's by Zu et al., arXiv:2304.14532), and a smaller entry was far rougher."}, "notes": ["The response has local fields but no excitons, and keeps r²SCAN's own gap, which is about 0.8 eV on its k-mesh, though a mesh can miss the band edges.", "d is half of χ⁽²⁾, in Voigt's notation with x along a, y along b and z normal to both. Symmetry, and Kleinman's at low frequency, gives the entries that aren't listed, and all change sign in the inverted crystal.", "A powder's d is Kurtz and Perry's root mean square over orientations, which ignores phase matching. The largest d is a size, without its sign.", "The values leave out spin–orbit coupling.", "The remaining notes are on the crystal's structure and ground state.", "Without spin–orbit coupling, a narrow gap in r²SCAN+rVV10 of a compound of Sb, Te, Hg or Tl can be too wide as well as too narrow."], "values": {"powder_d_pm_per_V": 64.4, "largest_d_with_pump_and_harmonic_polarised_alike_pm_per_V": 103, "light_polarised_for_that_d": "at θ = 55° from z and φ = 75° from x", "d_pm_per_V": {"d32": -83.4, "d11": 59.7, "d13": -48.2, "d12": -19.4, "d33": 17.0, "d31": 14.6}, "refractive_indices_for_light_polarised": {"at θ = 26° from z and φ = 180° from x": 2.862, "at θ = 64° from z and φ = 0° from x": 2.89, "along b": 2.942}, "miller_ratio_pm_per_V": 0.159}, "structure": {"cell": {"a": 13.888, "b": 4.24, "c": 7.481, "beta": 99.71}, "sites": [["In", "2a", 0, 0, 0], ["In", "2a", 0.2327, 0, 0.7731], ["In", "2a", 0.4925, 0, 0.5147], ["As", "2a", 0.4253, 0, 0.8196], ["Te", "2a", 0.9032, 0, 0.3054], ["Se", "2a", 0.1843, 0, 0.0843], ["Se", "2a", 0.683, 0, 0.5559]], "relaxed_in": "r²SCAN+rVV10", "starting_structure": "a calculated one, made by putting other elements into a structure from the Materials Project or the Crystallography Open Database and relaxing it with the learned potential PET-OMat"}, "ground_state": {"method": "r²SCAN+rVV10", "program": "our DFT code", "energy_above_hull_meV_per_atom": 22, "magnetic_order": "none"}, "repeats": [{"of": "the static χ⁽²⁾", "report": ["Static χ⁽²⁾: not repeated. The semilocal gap is under 1.8 eV, which is too narrow for the k-points that we allow in ABINIT."]}], "notes_on_the_results": {"notes": ["Miller's ratio is the powder's d over the cube of the mean linear susceptibility. The run bounds its own numerical error at 0.13 pm/V in an entry of d."]}, "run_times": {"this_property": ["Our DFT code, r²SCAN DFPT Raman tensors and χ⁽²⁾ with their ground state (7 atoms, 108 k-points, 600-point k-mesh for the density and further k-points of its own for the field's response): 36 min on 16 vCPUs (Intel Xeon)."]}}